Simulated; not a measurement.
{"material": "amorphous Ga₂O₃ on InGaAs₂", "family": "amorphous insulators on silicon, germanium and other cubic channels", "design": {"channel": "InGaAs2", "host": "Ga", "guest": null, "share": 0.2, "nitrogen": 0}, "what": "one periodic stack of amorphous Ga₂O₃ and InGaAs₂(001), with two interfaces", "formula": "Ga92In24As40O114", "method": "A stack is periodic, with two abrupt interfaces on InGaAs₂(001), and has no native oxide, interlayer, hydrogen or fixed charge. Both of the channel's faces end in Ga and In. The insulator has just enough extra anions to take the electrons of the faces' cut bonds. The channel is an unstrained, ordered cell of eight atoms, and not a random alloy. The insulator was melted and quenched between the faces by the learned potential PET-MAD, with every mass set to 25 u, under restraints that keep the channel whole, its back bonds free of anions, the anions apart and the film unpolarised. Then r²SCAN relaxed it for up to about eight steps at one k-point, with the channel's inner planes held, and lined up the two sides by the potentials at their atoms. The insulator's edges are medians over 6 cells of the glass alone, which PET-MAD quenched and r²SCAN relaxed. They are from PBE0 with 1/ε∞ of exact exchange, in one snapshot of PET-MAD's zero-point and 300 K vibrations. The channel's edges are HSE06's at r²SCAN's lattice, with the valence edge raised as spin–orbit coupling raises r²SCAN's. The code is our DFT code, but for the channel's lattice and spin–orbit shift and the glass's ε∞, which are VASP's.", "check_against_measurements": {"summary": "This method failed its check, against internal photoemission from one group on 12 channels and photoemission from seven groups on silicon. Between channels, a change in the insulator's conduction edge over the channel's valence edge was 0.68 eV off (root mean square), where 0.5 was allowed and predicting no change gives 0.70. A change of insulator was 0.69 eV off for electrons, against 0.64, and 0.87 for holes, against 0.92. Without silica, both were about twice as far off as predicting no change. Against internal photoemission, the conduction edges of insulators other than silica lay 0.5 eV too low on silicon, on average, and 0.5 eV too high on germanium. Barriers for holes were 0.7 eV too high on average, and Al₂O₃'s and HfO₂'s on silicon 0.9 to 2.3 eV too high. Nine of the alloy channels weren't compared, SiGe among them. The channel's gap, which the barrier for electrons subtracts, is unchecked, as are the density, the permittivity and the bonds.", "properties": {}}, "caveats": ["The potential feels no long-range field, and it sets where the ions near the interface end up, and so the interface's dipole. Melting eight pairs again in r²SCAN moved their mean barriers by up to 0.7 eV, and the standard errors leave that out.", "A stack has a gap if r²SCAN gives it over 0.3 eV at its one k-point. The others are averaged in, and the mean is unsound if they are the majority.", "By our own rule, a cell is partly crystallised if its cations' strongest Bragg peak is over half a perfect crystal's. Glassy ones have 0.15 to 0.4 of it, and some lie between.", "The hybrid's gaps of these glasses can miss those of real films by about 2 eV either way. Silica's is 9.9 eV against a measured 8.9 (Afanas'ev and Stesmans, 2000)."], "this_stack": {"electron_barrier_ev": 0.572, "hole_barrier_ev": 3.593, "r2scan_gap_at_one_k_point_ev": 1.004}, "mean_of_all_stacks": {"electron_barrier_ev": 0.755, "hole_barrier_ev": 3.411, "percent_with_a_gap": 100.0}, "partly_crystallised": false, "strongest_bragg_peak_of_the_cations": 0.197, "mean_atom_of_the_channel_faces": {"bonds_to_insulator_anions": 2.125, "bonds_to_insulator_cations": 0.375, "bonds_along_the_face": 0.0, "share_with_under_four_bonds": 0.0}, "largest_force_left_ev_angstrom": 0.122, "quench_ps": 15.0, "structure_from_learned_potential": {"lattice_angstrom": [[11.782, 0.0, 0.0], [0.0, 11.782, 0.0], [0.0, 0.0, 33.667]], "sites_fractional": [["Ga", 0.0004, 0.9907, 0.4338], ["In", 0.277, 0.2877, 0.4426], ["Ga", 0.9814, 0.4957, 0.4275], ["In", 0.2819, 0.7622, 0.4445], ["Ga", 0.4897, 0.0062, 0.4282], ["In", 0.7224, 0.2105, 0.4413], ["Ga", 0.5179, 0.4787, 0.4438], ["In", 0.7698, 0.7928, 0.4471], ["As", 0.1188, 0.3737, 0.3935], ["As", 0.3778, 0.1434, 0.3908], ["As", 0.1204, 0.8565, 0.3951], ["As", 0.4006, 0.6201, 0.4009], ["As", 0.6188, 0.3617, 0.3949], ["As", 0.8846, 0.1257, 0.3949], ["As", 0.6167, 0.8718, 0.3942], ["As", 0.8745, 0.6454, 0.3936], ["Ga", 0.0003, 0.2507, 0.3504], ["In", 0.2455, 0.9977, 0.3519], ["Ga", 0.0004, 0.7482, 0.3492], ["In", 0.2546, 0.5053, 0.3522], ["Ga", 0.5007, 0.2523, 0.3481], ["In", 0.7505, 0.0003, 0.3505], ["Ga", 0.5025, 0.7474, 0.351], ["In", 0.751, 0.5015, 0.3522], ["As", 0.1151, 0.125, 0.3062], ["As", 0.385, 0.375, 0.3062], ["As", 0.1151, 0.625, 0.3062], ["As", 0.385, 0.875, 0.3062], ["As", 0.6151, 0.125, 0.3062], ["As", 0.885, 0.375, 0.3062], ["As", 0.6151, 0.625, 0.3062], ["As", 0.885, 0.875, 0.3062], ["Ga", 0.0, 0.0, 0.2625], ["In", 0.25, 0.25, 0.2625], ["Ga", 0.0, 0.5, 0.2625], ["In", 0.25, 0.75, 0.2625], ["Ga", 0.5, 0.0, 0.2625], ["In", 0.75, 0.25, 0.2625], ["Ga", 0.5, 0.5, 0.2625], ["In", 0.75, 0.75, 0.2625], ["As", 0.1151, 0.375, 0.2187], ["As", 0.385, 0.125, 0.2187], ["As", 0.1151, 0.875, 0.2187], ["As", 0.385, 0.625, 0.2187], ["As", 0.6151, 0.375, 0.2187], ["As", 0.885, 0.125, 0.2187], ["As", 0.6151, 0.875, 0.2187], ["As", 0.885, 0.625, 0.2187], ["Ga", 0.0, 0.25, 0.175], ["In", 0.25, 0.0, 0.175], ["Ga", 0.0, 0.75, 0.175], ["In", 0.25, 0.5, 0.175], ["Ga", 0.5, 0.25, 0.175], ["In", 0.75, 0.0, 0.175], ["Ga", 0.5, 0.75, 0.175], ["In", 0.75, 0.5, 0.175], ["As", 0.1151, 0.125, 0.1312], ["As", 0.385, 0.375, 0.1312], ["As", 0.1151, 0.625, 0.1312], ["As", 0.385, 0.875, 0.1312], ["As", 0.6151, 0.125, 0.1312], ["As", 0.885, 0.375, 0.1312], ["As", 0.6151, 0.625, 0.1312], ["As", 0.885, 0.875, 0.1312], ["Ga", 0.9955, 0.0054, 0.0881], ["In", 0.25, 0.2537, 0.0863], ["Ga", 0.0081, 0.501, 0.0841], ["In", 0.2514, 0.7457, 0.0843], ["Ga", 0.4991, 0.9987, 0.0887], ["In", 0.7559, 0.2466, 0.0871], ["Ga", 0.4973, 0.5022, 0.0859], ["In", 0.7509, 0.7502, 0.0863], ["As", 0.1385, 0.3878, 0.0384], ["As", 0.3997, 0.1328, 0.0452], ["As", 0.1198, 0.8929, 0.0449], ["As", 0.3811, 0.6169, 0.0374], ["As", 0.6178, 0.3719, 0.0456], ["As", 0.8924, 0.128, 0.0406], ["As", 0.6094, 0.8769, 0.044], ["As", 0.8969, 0.6381, 0.0422], ["Ga", 0.0257, 0.2555, 0.9991], ["In", 0.2471, 0.0337, 0.0041], ["Ga", 0.0093, 0.7825, 0.9985], ["In", 0.3058, 0.4659, 0.9823], ["Ga", 0.5146, 0.252, 0.9966], ["In", 0.7245, 0.0241, 0.0036], ["Ga", 0.512, 0.7382, 0.9984], ["In", 0.7439, 0.5138, 0.0087], ["O", 0.3749, 0.3511, 0.8688], ["Ga", 0.2864, 0.8639, 0.8357], ["Ga", 0.2512, 0.2274, 0.7444], ["O", 0.4146, 0.9763, 0.6863], ["O", 0.5926, 0.5021, 0.6297], ["O", 0.735, 0.7372, 0.9212], ["O", 0.882, 0.6451, 0.5973], ["O", 0.3655, 0.9278, 0.4533], ["Ga", 0.6669, 0.1099, 0.9213], ["Ga", 0.84, 0.0331, 0.5749], ["Ga", 0.2842, 0.7296, 0.623], ["O", 0.6193, 0.1496, 0.9744], ["O", 0.648, 0.6982, 0.5688], ["O", 0.108, 0.215, 0.7218], ["Ga", 0.3022, 0.9978, 0.6486], ["O", 0.0137, 0.4721, 0.6853], ["O", 0.78, 0.6035, 0.681], ["O", 0.2135, 0.9986, 0.8264], ["O", 0.6319, 0.5227, 0.4806], ["Ga", 0.913, 0.8985, 0.5153], ["O", 0.7243, 0.2892, 0.4986], ["O", 0.3767, 0.6098, 0.5978], ["O", 0.4193, 0.3096, 0.6305], ["O", 0.9487, 0.827, 0.8022], ["O", 0.3507, 0.8253, 0.8841], ["O", 0.9792, 0.1532, 0.8294], ["Ga", 0.4798, 0.616, 0.6418], ["O", 0.7565, 0.8338, 0.6445], ["Ga", 0.2233, 0.2189, 0.5266], ["Ga", 0.5423, 0.3693, 0.6036], ["O", 0.2042, 0.5611, 0.7566], ["Ga", 0.0092, 0.3011, 0.57], ["O", 0.9399, 0.6427, 0.7424], ["Ga", 0.3053, 0.4878, 0.8809], ["O", 0.6679, 0.2799, 0.5978], ["O", 0.4237, 0.897, 0.807], ["Ga", 0.9219, 0.5272, 0.7795], ["O", 0.2295, 0.2977, 0.7934], ["Ga", 0.0295, 0.703, 0.6035], ["O", 0.7766, 0.5013, 0.7875], ["O", 0.7063, 0.0867, 0.5456], ["Ga", 0.6571, 0.613, 0.9339], ["Ga", 0.3836, 0.4037, 0.5268], ["O", 0.8327, 0.1316, 0.9056], ["Ga", 0.3439, 0.3968, 0.6691], ["O", 0.5326, 0.6554, 0.7842], ["O", 0.297, 0.0144, 0.9418], ["O", 0.2727, 0.5154, 0.5319], ["O", 0.3126, 0.1595, 0.4866], ["Ga", 0.6927, 0.9637, 0.7482], ["O", 0.4079, 0.3287, 0.9702], ["O", 0.8656, 0.2469, 0.7403], ["Ga", 0.0412, 0.7158, 0.9246], ["O", 0.6243, 0.2322, 0.8922], ["Ga", 0.3425, 0.6559, 0.5441], ["Ga", 0.519, 0.2881, 0.8617], ["Ga", 0.4645, 0.8199, 0.6962], ["Ga", 0.9152, 0.5206, 0.5624], ["O", 0.5208, 0.4376, 0.5531], ["O", 0.5589, 0.0465, 0.7615], ["O", 0.7594, 0.4937, 0.9461], ["O", 0.1391, 0.216, 0.5736], ["O", 0.9335, 0.3392, 0.9687], ["O", 0.6098, 0.8641, 0.714], ["O", 0.8702, 0.2353, 0.5793], ["O", 0.9582, 0.8466, 0.9486], ["Ga", 0.252, 0.0198, 0.4748], ["O", 0.4241, 0.7715, 0.6454], ["Ga", 0.1659, 0.84, 0.5389], ["O", 0.5072, 0.9336, 0.5415], ["O", 0.0911, 0.7725, 0.8784], ["O", 0.2003, 0.7613, 0.8057], ["O", 0.3067, 0.8083, 0.5736], ["O", 0.8733, 0.9365, 0.4616], ["Ga", 0.8954, 0.9722, 0.9172], ["Ga", 0.9353, 0.6084, 0.6887], ["O", 0.3438, 0.2772, 0.5569], ["Ga", 0.6837, 0.4768, 0.675], ["Ga", 0.4178, 0.9249, 0.9224], ["O", 0.5196, 0.5773, 0.9136], ["Ga", 0.5526, 0.7941, 0.8088], ["O", 0.4657, 0.7974, 0.9499], ["O", 0.4861, 0.6634, 0.5197], ["O", 0.1049, 0.689, 0.9723], ["O", 0.6382, 0.2864, 0.7624], ["Ga", 0.1667, 0.4478, 0.7893], ["Ga", 0.455, 0.6991, 0.8902], ["O", 0.8149, 0.8779, 0.5625], ["Ga", 0.0572, 0.7362, 0.8291], ["O", 0.1724, 0.4584, 0.8465], ["O", 0.3516, 0.3158, 0.7158], ["O", 0.999, 0.9887, 0.6763], ["O", 0.7512, 0.976, 0.9445], ["O", 0.7512, 0.3286, 0.6736], ["Ga", 0.1032, 0.4737, 0.6384], ["Ga", 0.2283, 0.7119, 0.7535], ["O", 0.4284, 0.1698, 0.8321], ["O", 0.182, 0.3396, 0.4943], ["Ga", 0.5053, 0.3438, 0.7367], ["O", 0.0206, 0.4079, 0.7672], ["O", 0.5503, 0.2169, 0.6997], ["Ga", 0.2825, 0.2323, 0.609], ["O", 0.3853, 0.5942, 0.8505], ["O", 0.948, 0.0374, 0.5373], ["O", 0.625, 0.6351, 0.9887], ["O", 0.9967, 0.5899, 0.8236], ["O", 0.4324, 0.4639, 0.7679], ["Ga", 0.9888, 0.3281, 0.7165], ["O", 0.8555, 0.7233, 0.4965], ["O", 0.4105, 0.3936, 0.4718], ["O", 0.9911, 0.4314, 0.603], ["O", 0.2527, 0.7356, 0.5052], ["Ga", 0.0044, 0.684, 0.4965], ["O", 0.8328, 0.851, 0.7175], ["O", 0.9858, 0.4015, 0.5283], ["Ga", 0.6135, 0.5604, 0.5373], ["Ga", 0.0963, 0.0689, 0.8495], ["Ga", 0.7293, 0.2418, 0.5499], ["O", 0.6885, 0.8565, 0.7925], ["Ga", 0.8169, 0.9061, 0.8193], ["Ga", 0.4758, 0.0914, 0.7166], ["O", 0.117, 0.0665, 0.4565], ["O", 0.3489, 0.1077, 0.7524], ["O", 0.0466, 0.0231, 0.9], ["O", 0.5802, 0.4663, 0.7143], ["O", 0.5604, 0.982, 0.9057], ["O", 0.9628, 0.2432, 0.6631], ["O", 0.9903, 0.7342, 0.6604], ["Ga", 0.7108, 0.2226, 0.7161], ["Ga", 0.4354, 0.0512, 0.7963], ["O", 0.5931, 0.0848, 0.4633], ["O", 0.1307, 0.1514, 0.9739], ["O", 0.384, 0.5419, 0.6798], ["Ga", 0.67, 0.8601, 0.9005], ["O", 0.8609, 0.4166, 0.4475], ["Ga", 0.7697, 0.4402, 0.4886], ["O", 0.3712, 0.7314, 0.7308], ["O", 0.5727, 0.7755, 0.8625], ["O", 0.1055, 0.8094, 0.7305], ["Ga", 0.8197, 0.2359, 0.6338], ["Ga", 0.8786, 0.2312, 0.8685], ["O", 0.0536, 0.8331, 0.4991], ["Ga", 0.5708, 0.7901, 0.5322], ["Ga", 0.0695, 0.1338, 0.6741], ["Ga", 0.7062, 0.3739, 0.8011], ["O", 0.2414, 0.979, 0.5286], ["O", 0.8156, 0.072, 0.6279], ["O", 0.2141, 0.1294, 0.6528], ["Ga", 0.1237, 0.4791, 0.5125], ["O", 0.9334, 0.3741, 0.8816], ["O", 0.7422, 0.0647, 0.706], ["O", 0.8065, 0.9149, 0.8724], ["O", 0.8175, 0.025, 0.7828], ["O", 0.7693, 0.4957, 0.5407], ["O", 0.2119, 0.3648, 0.6408], ["Ga", 0.2892, 0.2448, 0.8419], ["O", 0.5648, 0.6722, 0.689], ["O", 0.1543, 0.6216, 0.6244], ["Ga", 0.8286, 0.9691, 0.6717], ["O", 0.3539, 0.0606, 0.6016], ["O", 0.6569, 0.8587, 0.4937], ["O", 0.072, 0.8341, 0.5822], ["O", 0.0713, 0.5665, 0.4678], ["Ga", 0.9002, 0.4434, 0.9323], ["O", 0.0438, 0.6091, 0.5442], ["Ga", 0.1698, 0.0993, 0.9245], ["Ga", 0.8734, 0.169, 0.7875], ["Ga", 0.0314, 0.4934, 0.8665], ["Ga", 0.472, 0.5884, 0.7305], ["Ga", 0.0821, 0.8523, 0.6775], ["Ga", 0.3651, 0.9564, 0.562], ["Ga", 0.7746, 0.7609, 0.595], ["Ga", 0.4866, 0.5297, 0.8141], ["O", 0.7916, 0.2585, 0.8235], ["Ga", 0.6239, 0.0069, 0.5093], ["O", 0.1873, 0.1819, 0.877], ["O", 0.2484, 0.5166, 0.9282], ["O", 0.5804, 0.4111, 0.8328], ["O", 0.2177, 0.8631, 0.6515], ["Ga", 0.9524, 0.7984, 0.7482], ["O", 0.985, 0.5671, 0.9115], ["Ga", 0.7072, 0.7529, 0.6905]]}, "structure_after_r2scan": {"lattice_angstrom": [[11.782, 0.0, 0.0], [0.0, 11.782, 0.0], [0.0, 0.0, 33.667]], "sites_fractional": [["Ga", 0.9902, 0.9763, 0.4317], ["In", 0.2749, 0.283, 0.4429], ["Ga", 0.9798, 0.4941, 0.4265], ["In", 0.2734, 0.7531, 0.4449], ["Ga", 0.4793, 0.0017, 0.4311], ["In", 0.7649, 0.253, 0.4403], ["Ga", 0.5131, 0.4746, 0.4451], ["In", 0.7582, 0.7747, 0.4497], ["As", 0.1166, 0.3695, 0.3939], ["As", 0.3746, 0.1395, 0.3913], ["As", 0.1175, 0.8503, 0.3944], ["As", 0.3978, 0.6163, 0.4014], ["As", 0.617, 0.362, 0.3951], ["As", 0.8857, 0.122, 0.3942], ["As", 0.6097, 0.8668, 0.3969], ["As", 0.8734, 0.644, 0.3929], ["Ga", 0.0007, 0.2481, 0.3495], ["In", 0.2437, 0.9953, 0.3517], ["Ga", 0.9974, 0.7457, 0.3478], ["In", 0.2524, 0.5027, 0.3524], ["Ga", 0.4992, 0.2492, 0.3486], ["In", 0.7435, 0.9954, 0.3519], ["Ga", 0.5005, 0.7461, 0.3513], ["In", 0.7477, 0.5004, 0.352], ["As", 0.1151, 0.125, 0.3062], ["As", 0.385, 0.375, 0.3062], ["As", 0.1151, 0.625, 0.3062], ["As", 0.385, 0.875, 0.3062], ["As", 0.6151, 0.125, 0.3062], ["As", 0.885, 0.375, 0.3062], ["As", 0.6151, 0.625, 0.3062], ["As", 0.885, 0.875, 0.3062], ["Ga", 0.0, 0.0, 0.2625], ["In", 0.25, 0.25, 0.2625], ["Ga", 0.0, 0.5, 0.2625], ["In", 0.25, 0.75, 0.2625], ["Ga", 0.5, 0.0, 0.2625], ["In", 0.75, 0.25, 0.2625], ["Ga", 0.5, 0.5, 0.2625], ["In", 0.75, 0.75, 0.2625], ["As", 0.1151, 0.375, 0.2187], ["As", 0.385, 0.125, 0.2187], ["As", 0.1151, 0.875, 0.2187], ["As", 0.385, 0.625, 0.2187], ["As", 0.6151, 0.375, 0.2187], ["As", 0.885, 0.125, 0.2187], ["As", 0.6151, 0.875, 0.2187], ["As", 0.885, 0.625, 0.2187], ["Ga", 0.0, 0.25, 0.175], ["In", 0.25, 0.0, 0.175], ["Ga", 0.0, 0.75, 0.175], ["In", 0.25, 0.5, 0.175], ["Ga", 0.5, 0.25, 0.175], ["In", 0.75, 0.0, 0.175], ["Ga", 0.5, 0.75, 0.175], ["In", 0.75, 0.5, 0.175], ["As", 0.1151, 0.125, 0.1312], ["As", 0.385, 0.375, 0.1312], ["As", 0.1151, 0.625, 0.1312], ["As", 0.385, 0.875, 0.1312], ["As", 0.6151, 0.125, 0.1312], ["As", 0.885, 0.375, 0.1312], ["As", 0.6151, 0.625, 0.1312], ["As", 0.885, 0.875, 0.1312], ["Ga", 0.9955, 0.0049, 0.0881], ["In", 0.2487, 0.2547, 0.0866], ["Ga", 0.0065, 0.5009, 0.0846], ["In", 0.2503, 0.7463, 0.0847], ["Ga", 0.4986, 0.9986, 0.0887], ["In", 0.7548, 0.2471, 0.0872], ["Ga", 0.496, 0.5023, 0.086], ["In", 0.7503, 0.7502, 0.0864], ["As", 0.1342, 0.3867, 0.0386], ["As", 0.3972, 0.1318, 0.0455], ["As", 0.1172, 0.8906, 0.0444], ["As", 0.3763, 0.6146, 0.038], ["As", 0.6137, 0.37, 0.0458], ["As", 0.8884, 0.1252, 0.0405], ["As", 0.6057, 0.8742, 0.0441], ["As", 0.895, 0.6365, 0.0419], ["Ga", 0.0186, 0.2532, 0.0004], ["In", 0.2421, 0.0348, 0.0048], ["Ga", 0.0041, 0.7794, 0.9986], ["In", 0.2972, 0.4631, 0.9832], ["Ga", 0.5086, 0.2511, 0.997], ["In", 0.718, 0.0236, 0.0041], ["Ga", 0.5064, 0.7356, 0.9993], ["In", 0.7401, 0.5122, 0.0094], ["O", 0.3609, 0.3432, 0.8688], ["Ga", 0.2702, 0.8541, 0.8373], ["Ga", 0.2359, 0.2195, 0.7448], ["O", 0.4001, 0.9689, 0.6866], ["O", 0.5775, 0.4921, 0.6314], ["O", 0.7236, 0.7289, 0.92], ["O", 0.8705, 0.642, 0.5984], ["O", 0.3507, 0.9192, 0.4534], ["Ga", 0.6548, 0.1033, 0.9217], ["Ga", 0.826, 0.0351, 0.5756], ["Ga", 0.2708, 0.7218, 0.6239], ["O", 0.6126, 0.1472, 0.9745], ["O", 0.6405, 0.6941, 0.5707], ["O", 0.0932, 0.2076, 0.7222], ["Ga", 0.2872, 0.9903, 0.6489], ["O", 0.9983, 0.4638, 0.6862], ["O", 0.7666, 0.5965, 0.6814], ["O", 0.199, 0.9893, 0.8275], ["O", 0.622, 0.5248, 0.4827], ["Ga", 0.9197, 0.9193, 0.516], ["O", 0.7284, 0.3047, 0.4989], ["O", 0.3618, 0.5992, 0.5997], ["O", 0.4059, 0.3003, 0.6312], ["O", 0.9328, 0.8197, 0.8023], ["O", 0.3367, 0.8175, 0.8854], ["O", 0.9657, 0.1453, 0.8301], ["Ga", 0.4653, 0.6063, 0.6431], ["O", 0.7444, 0.83, 0.6446], ["Ga", 0.2106, 0.2116, 0.5266], ["Ga", 0.5298, 0.3599, 0.6045], ["O", 0.1888, 0.555, 0.7568], ["Ga", 0.9972, 0.2928, 0.5706], ["O", 0.9248, 0.6358, 0.7428], ["Ga", 0.2926, 0.4804, 0.8815], ["O", 0.6555, 0.2725, 0.5974], ["O", 0.4076, 0.8872, 0.8081], ["Ga", 0.908, 0.5204, 0.7799], ["O", 0.2147, 0.2906, 0.7937], ["Ga", 0.019, 0.6945, 0.6039], ["O", 0.7628, 0.4911, 0.7865], ["O", 0.7, 0.0866, 0.5443], ["Ga", 0.6457, 0.6065, 0.935], ["Ga", 0.3735, 0.3956, 0.5275], ["O", 0.8206, 0.126, 0.9066], ["Ga", 0.3306, 0.3873, 0.6697], ["O", 0.519, 0.6474, 0.7849], ["O", 0.2875, 0.0105, 0.9419], ["O", 0.262, 0.5066, 0.5336], ["O", 0.2945, 0.149, 0.4864], ["Ga", 0.677, 0.9559, 0.7487], ["O", 0.4019, 0.328, 0.9707], ["O", 0.8503, 0.2401, 0.7414], ["Ga", 0.0306, 0.7129, 0.9245], ["O", 0.6106, 0.2213, 0.8908], ["Ga", 0.3323, 0.6468, 0.5456], ["Ga", 0.5041, 0.279, 0.8614], ["Ga", 0.4497, 0.8129, 0.697], ["Ga", 0.9025, 0.5119, 0.5656], ["O", 0.5081, 0.4309, 0.5548], ["O", 0.5414, 0.0361, 0.7619], ["O", 0.7491, 0.4883, 0.9466], ["O", 0.1287, 0.2103, 0.5742], ["O", 0.9265, 0.3402, 0.9708], ["O", 0.5958, 0.8569, 0.7136], ["O", 0.857, 0.2324, 0.5805], ["O", 0.9469, 0.8412, 0.9488], ["Ga", 0.2375, 0.0078, 0.4757], ["O", 0.4106, 0.7616, 0.6467], ["Ga", 0.1569, 0.8253, 0.5396], ["O", 0.4995, 0.926, 0.5442], ["O", 0.0787, 0.7692, 0.8778], ["O", 0.1855, 0.7533, 0.8059], ["O", 0.2997, 0.7978, 0.5746], ["O", 0.8684, 0.9156, 0.4633], ["Ga", 0.8826, 0.9657, 0.9179], ["Ga", 0.922, 0.6016, 0.6892], ["O", 0.3327, 0.2678, 0.5569], ["Ga", 0.6694, 0.4704, 0.6764], ["Ga", 0.406, 0.9186, 0.9229], ["O", 0.5059, 0.5716, 0.9161], ["Ga", 0.5375, 0.7864, 0.8097], ["O", 0.4582, 0.793, 0.9504], ["O", 0.4762, 0.6559, 0.5229], ["O", 0.1001, 0.6886, 0.9714], ["O", 0.6233, 0.277, 0.7637], ["Ga", 0.1531, 0.4412, 0.7896], ["Ga", 0.4432, 0.6927, 0.8918], ["O", 0.8178, 0.8768, 0.562], ["Ga", 0.0418, 0.7295, 0.8291], ["O", 0.1597, 0.4534, 0.8466], ["O", 0.3376, 0.3072, 0.7167], ["O", 0.9848, 0.9818, 0.677], ["O", 0.7391, 0.9687, 0.9452], ["O", 0.7355, 0.3215, 0.6746], ["Ga", 0.0902, 0.4649, 0.6398], ["Ga", 0.2137, 0.7057, 0.7537], ["O", 0.4125, 0.1614, 0.8318], ["O", 0.173, 0.3327, 0.4944], ["Ga", 0.4913, 0.3363, 0.738], ["O", 0.0069, 0.4008, 0.7677], ["O", 0.5358, 0.2092, 0.7009], ["Ga", 0.2699, 0.2238, 0.6089], ["O", 0.3739, 0.5869, 0.8517], ["O", 0.9446, 0.0505, 0.5413], ["O", 0.6198, 0.6328, 0.9897], ["O", 0.9812, 0.5832, 0.8241], ["O", 0.4172, 0.4557, 0.769], ["Ga", 0.9734, 0.32, 0.7172], ["O", 0.8313, 0.6416, 0.4883], ["O", 0.4038, 0.3891, 0.4728], ["O", 0.9776, 0.4219, 0.605], ["O", 0.2417, 0.7251, 0.506], ["Ga", 0.982, 0.6659, 0.4986], ["O", 0.8175, 0.8448, 0.718], ["O", 0.9769, 0.3954, 0.5297], ["Ga", 0.6026, 0.5529, 0.5399], ["Ga", 0.0824, 0.061, 0.8506], ["Ga", 0.72, 0.2455, 0.5481], ["O", 0.6728, 0.8496, 0.793], ["Ga", 0.8016, 0.8991, 0.8198], ["Ga", 0.4596, 0.0839, 0.7171], ["O", 0.0922, 0.0391, 0.465], ["O", 0.3316, 0.0981, 0.7527], ["O", 0.0339, 0.0179, 0.9014], ["O", 0.5685, 0.4586, 0.7165], ["O", 0.5485, 0.9761, 0.9061], ["O", 0.9469, 0.2358, 0.6644], ["O", 0.9773, 0.7273, 0.6613], ["Ga", 0.6962, 0.215, 0.717], ["Ga", 0.4175, 0.0411, 0.7967], ["O", 0.5699, 0.0758, 0.4672], ["O", 0.1235, 0.1494, 0.9745], ["O", 0.3719, 0.5316, 0.6815], ["Ga", 0.6576, 0.8539, 0.9014], ["O", 0.8579, 0.4136, 0.4486], ["Ga", 0.7727, 0.4721, 0.4896], ["O", 0.3572, 0.7237, 0.7315], ["O", 0.559, 0.7687, 0.8633], ["O", 0.0908, 0.8025, 0.7311], ["Ga", 0.8035, 0.2318, 0.634], ["Ga", 0.8665, 0.2254, 0.8695], ["O", 0.0299, 0.8124, 0.5044], ["Ga", 0.5608, 0.783, 0.5341], ["Ga", 0.0547, 0.1272, 0.6744], ["Ga", 0.6921, 0.3658, 0.802], ["O", 0.2303, 0.9654, 0.5296], ["O", 0.8009, 0.0678, 0.629], ["O", 0.1993, 0.1212, 0.6534], ["Ga", 0.1148, 0.4704, 0.5131], ["O", 0.9231, 0.3677, 0.8827], ["O", 0.7276, 0.0575, 0.7069], ["O", 0.7936, 0.9093, 0.8728], ["O", 0.8011, 0.0189, 0.7837], ["O", 0.7558, 0.4873, 0.5457], ["O", 0.1984, 0.3557, 0.6419], ["Ga", 0.2743, 0.2377, 0.842], ["O", 0.5523, 0.6632, 0.6899], ["O", 0.1412, 0.6124, 0.6265], ["Ga", 0.8145, 0.9637, 0.6722], ["O", 0.3397, 0.0522, 0.6021], ["O", 0.6545, 0.8482, 0.4972], ["O", 0.0722, 0.8249, 0.5852], ["O", 0.0647, 0.5592, 0.4693], ["Ga", 0.8907, 0.4398, 0.9333], ["O", 0.0302, 0.6008, 0.547], ["Ga", 0.1583, 0.0937, 0.9253], ["Ga", 0.8592, 0.1618, 0.7887], ["Ga", 0.0188, 0.4878, 0.8671], ["Ga", 0.4588, 0.5807, 0.7315], ["Ga", 0.0685, 0.8457, 0.678], ["Ga", 0.355, 0.9473, 0.5626], ["Ga", 0.7674, 0.761, 0.5945], ["Ga", 0.4729, 0.5222, 0.8149], ["O", 0.7796, 0.2528, 0.8246], ["Ga", 0.6139, 0.9999, 0.5101], ["O", 0.1735, 0.175, 0.8772], ["O", 0.2346, 0.5063, 0.9287], ["O", 0.5664, 0.4035, 0.8334], ["O", 0.2063, 0.8545, 0.6536], ["Ga", 0.9374, 0.7914, 0.7484], ["O", 0.9746, 0.5635, 0.9119], ["Ga", 0.6934, 0.7463, 0.69]]}, "definitions": "The barrier for holes is the channel's valence edge less the insulator's, and that for electrons is the insulator's conduction edge less the channel's. By our own rule, the glass's valence edge passes over one filled level for every 20 anions, which in oxides usually puts it 0.2 to 0.7 eV under the highest, and with nitrogen can put it further. Its conduction edge passes over up to as many empty levels that are spread over fewer than ten atoms.", "run_times": ["r²SCAN and HSE06 on the channel's crystal in our DFT code (8 atoms): 279 s on 16 vCPUs (AMD EPYC).", "melt, quench and vibrations of the glass with PET-MAD, 6 runs (125 atoms): 2,142 to 2,286 s each on 4 vCPUs (AMD EPYC).", "r²SCAN relaxation of the glass in our DFT code, 6 runs (125 atoms): 135 to 645 s each on 16 vCPUs (AMD EPYC, Intel Xeon).", "levels of the glass in our DFT code, once with HSE06 and twice with dielectric-dependent PBE0, 6 runs (125 atoms): 434 to 827 s each on 16 vCPUs (AMD EPYC).", "melt and quench of the insulator on the channel with PET-MAD, 10 runs (270 atoms): 715 to 1,886 s each on 16 vCPUs (AMD EPYC, Intel Xeon).", "r²SCAN relaxation of the stack in our DFT code, 10 runs (270 atoms): 262 to 925 s each on 16 vCPUs (AMD EPYC, Intel Xeon)."]}